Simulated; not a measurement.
{"formula": "Sc2IrPt3Si4", "space_group": "P-4m2", "property": "optical response and colour of a metal", "method": {"name": "r²SCAN", "program": "dft", "known_error": "In our tests on 21 metals, its reflectance near 633 nm missed the measured one by 4 percentage points in the median, but by 19 to 28 in copper, TiN and AuAl₂, and in an earlier test by 38 in VN."}, "notes": ["The spectrum is that of independent particles, without local fields or spin–orbit coupling. The free electrons' damping isn't calculated, but taken as 0.1 eV. The transitions between bands are smeared by 0.1 eV, and their lifetimes, which would smooth peaks and dips, are left out.", "A reflectance is a flat surface's at normal incidence, and the colour is that of its mirror reflection in daylight. They and ε are means over polarisations. The film is free-standing and has that mean ε, and the sunlight is AM1.5G. The sphere is far smaller than the wavelength, and a value for a range is a mean over photon energy.", "The lowest plasmon is taken as the first energy at which ε₁ rises through zero with an ε₂ under 2, or under 5 if that zero is sharp. The strongest peak of energy loss can lie far higher. Over 8 eV ε₁ often grazes zero, so the plasmon can be many eV wide, and another zero could have counted. Its energy hasn't been tested against measurement."], "structure": {"cell": {"a": 3.949, "c": 10.285}, "sites": [["Sc", "2g", 0, 0.5, 0.2388], ["Ir", "1a", 0, 0, 0], ["Pt", "1b", 0.5, 0.5, 0], ["Pt", "2g", 0, 0.5, 0.6355], ["Si", "1c", 0.5, 0.5, 0.5], ["Si", "1d", 0, 0, 0.5], ["Si", "2g", 0, 0.5, 0.8628]], "relaxed_in": "r²SCAN", "starting_structure": "a calculated one from the Alexandria database"}, "values": {"unscreened_plasma_energy_of_free_electrons_eV": 4.39, "least_unscreened_plasma_energy_over_polarisations_eV": 4.27, "polarisation_of_plasmon_and_onset": "none, as they are those of the mean ε", "lowest_plasmon_eV": 19.72, "interband_onset_eV": null, "reflectance_percent": {"450 nm": 47, "550 nm": 47, "633 nm": 46, "650 nm": 46}, "permittivity_at_633_nm": {"ε1": 5.4, "ε2": 16}, "interband_ε2": {"0.5 eV": 27, "0.75 eV": 13, "1 eV": 12, "1.25 eV": 18, "1.5 eV": 22, "2 eV": 16, "3 eV": 15, "5 eV": 8.4}, "colour_CIELAB": {"L*": 74, "a*": -1, "b*": 0, "C*": 1}, "sunlight_absorbed_by_an_opaque_piece_percent": 48, "daylight_through_a_10_nm_film_percent": 27, "width_of_hyperbolic_range_eV": 0.0, "absorption_of_a_small_sphere_in_water_um2_per_um3": {"400 to 700 nm": 14, "700 to 1350 nm": 6.5}, "mean_interband_ε2_from_800_to_2500_nm": 17}, "ground_state": {"method": "r²SCAN", "program": "dft", "energy_above_hull_meV_per_atom": 33, "magnetic_order": "none"}, "notes_on_the_results": {"notes": ["The free electrons' plasma energy is 4.39 eV (4.3 across c and 4.6 along c). The mean ε₁ first rises through zero at 1.02 eV, but with an ε₂ of 14 that is too damped to count as a plasmon. The lowest zero that is sharp, or has little loss, is the plasmon at 19.72 eV.", "Up to 8 eV, the mean ε₂ of the transitions between bands has a local peak of 23 at 1.4 eV. It is already over 1 at 0.3 eV, the lowest energy that is looked at, so no onset is given. A clear window, in which it stays under 1 just above the plasmon, is looked for only where the plasmon lies under 5 eV.", "At 633 nm, depending on the polarisation, it reflects 44% across c and 50% along c, a contrast of 6 points.", "Between 0.5 and 5 eV, a small sphere of it in water absorbs with its most prominent peak at 0.99 eV, where its cross-section for each volume is 7.0 μm² per μm³ and ε is 0.90 + 12i for the polarisation that absorbs most. By 5 eV that cross-section has risen further, to 53. The sphere's plasmon needs ε₁ near −3.5 and a small ε₂.", "From 4.14 eV to 5.46 eV, ε₁ is negative for one polarisation and positive for another, and that is the widest of several such stretches. But to count as hyperbolic it has to be larger in size than ε₂ in both, and no such range is 0.05 eV wide. Within that stretch it comes nearest at 4.78 eV, where ε is 1.3 + 8.6i across c and −1.4 + 8.9i along c."]}, "run_times": {"this_property": ["r²SCAN single point with independent-particle optics (10 atoms, 384 k-points, 192-point k-mesh for the optics, 135 bands, k·p interpolation between the k-points): 67 s on 4 vCPUs (AMD EPYC)."]}}